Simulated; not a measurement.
{"material": "amorphous B₂Hf₂O₇ on InAs", "family": "amorphous insulators on silicon, germanium and other cubic channels", "design": {"channel": "InAs", "host": "B", "guest": "Hf", "share": 0.5, "nitrogen": 0}, "what": "one periodic stack of amorphous B₂Hf₂O₇ and InAs(001), with two interfaces", "formula": "Hf30In48As40B30O117", "method": "A stack is periodic, with two abrupt interfaces on InAs(001), and has no native oxide, interlayer, hydrogen or fixed charge. Both of the channel's faces end in In. The insulator has just enough extra anions to take the electrons of the faces' cut bonds. The insulator was melted and quenched between the faces by the learned potential PET-MAD, with every mass set to 25 u, under restraints that keep the channel whole, its back bonds free of anions, the anions apart and the film unpolarised. Then r²SCAN relaxed it for up to about eight steps at one k-point, with the channel's inner planes held, and lined up the two sides by the potentials at their atoms. The insulator's edges are medians over 6 cells of the glass alone, which PET-MAD quenched and r²SCAN relaxed. They are from PBE0 with 1/ε∞ of exact exchange, in one snapshot of PET-MAD's zero-point and 300 K vibrations. The channel's edges are HSE06's at r²SCAN's lattice, with the valence edge raised as spin–orbit coupling raises r²SCAN's. The code is our DFT code, but for the channel's lattice and spin–orbit shift and the glass's ε∞, which are VASP's.", "check_against_measurements": {"summary": "This method failed its check, against internal photoemission from one group on 12 channels and photoemission from seven groups on silicon. Between channels, a change in the insulator's conduction edge over the channel's valence edge was 0.68 eV off (root mean square), where 0.5 was allowed and predicting no change gives 0.70. A change of insulator was 0.69 eV off for electrons, against 0.64, and 0.87 for holes, against 0.92. Without silica, both were about twice as far off as predicting no change. Against internal photoemission, the conduction edges of insulators other than silica lay 0.5 eV too low on silicon, on average, and 0.5 eV too high on germanium. Barriers for holes were 0.7 eV too high on average, and Al₂O₃'s and HfO₂'s on silicon 0.9 to 2.3 eV too high. Nine of the alloy channels weren't compared, SiGe among them. The channel's gap, which the barrier for electrons subtracts, is unchecked, as are the density, the permittivity and the bonds.", "properties": {}}, "caveats": ["The potential feels no long-range field, and it sets where the ions near the interface end up, and so the interface's dipole. Melting eight pairs again in r²SCAN moved their mean barriers by up to 0.7 eV, and the standard errors leave that out.", "A stack has a gap if r²SCAN gives it over 0.3 eV at its one k-point. The others are averaged in, and the mean is unsound if they are the majority.", "By our own rule, a cell is partly crystallised if its cations' strongest Bragg peak is over half a perfect crystal's. Glassy ones have 0.15 to 0.4 of it, and some lie between.", "The hybrid's gaps of these glasses can miss those of real films by about 2 eV either way. Silica's is 9.9 eV against a measured 8.9 (Afanas'ev and Stesmans, 2000)."], "this_stack": {"electron_barrier_ev": 4.186, "hole_barrier_ev": 2.902, "r2scan_gap_at_one_k_point_ev": 1.193}, "mean_of_all_stacks": {"electron_barrier_ev": 4.048, "hole_barrier_ev": 3.04, "percent_with_a_gap": 100.0}, "partly_crystallised": false, "strongest_bragg_peak_of_the_cations": 0.12, "mean_atom_of_the_channel_faces": {"bonds_to_insulator_anions": 2.625, "bonds_to_insulator_cations": 0.125, "bonds_along_the_face": 0.0, "share_with_under_four_bonds": 0.0}, "largest_force_left_ev_angstrom": 0.087, "quench_ps": 13.8, "structure_from_learned_potential": {"lattice_angstrom": [[12.219, 0.0, 0.0], [0.0, 12.219, 0.0], [0.0, 0.0, 33.52]], "sites_fractional": [["In", 0.9924, 0.9947, 0.4536], ["In", 0.1916, 0.2653, 0.4718], ["In", 0.0041, 0.4914, 0.4657], ["In", 0.2678, 0.7484, 0.4501], ["In", 0.4737, 0.9938, 0.4513], ["In", 0.7607, 0.2384, 0.4567], ["In", 0.5184, 0.5096, 0.4557], ["In", 0.7568, 0.7493, 0.4484], ["As", 0.1142, 0.3772, 0.4118], ["As", 0.3439, 0.1321, 0.4151], ["As", 0.1294, 0.8761, 0.4116], ["As", 0.3826, 0.6143, 0.4071], ["As", 0.6251, 0.3637, 0.4135], ["As", 0.8799, 0.1251, 0.4072], ["As", 0.6183, 0.878, 0.4081], ["As", 0.8801, 0.6113, 0.4117], ["In", 0.0007, 0.2526, 0.3632], ["In", 0.2512, 0.0025, 0.3644], ["In", 0.9991, 0.7474, 0.3662], ["In", 0.2471, 0.4961, 0.3647], ["In", 0.4874, 0.2394, 0.3678], ["In", 0.748, 0.9997, 0.3639], ["In", 0.4996, 0.7492, 0.3632], ["In", 0.7469, 0.4943, 0.3656], ["As", 0.125, 0.125, 0.319], ["As", 0.375, 0.375, 0.319], ["As", 0.125, 0.625, 0.319], ["As", 0.375, 0.875, 0.319], ["As", 0.625, 0.125, 0.319], ["As", 0.875, 0.375, 0.319], ["As", 0.625, 0.625, 0.319], ["As", 0.875, 0.875, 0.319], ["In", 0.0, 0.0, 0.2734], ["In", 0.25, 0.25, 0.2734], ["In", 0.0, 0.5, 0.2734], ["In", 0.25, 0.75, 0.2734], ["In", 0.5, 0.0, 0.2734], ["In", 0.75, 0.25, 0.2734], ["In", 0.5, 0.5, 0.2734], ["In", 0.75, 0.75, 0.2734], ["As", 0.125, 0.375, 0.2278], ["As", 0.375, 0.125, 0.2278], ["As", 0.125, 0.875, 0.2278], ["As", 0.375, 0.625, 0.2278], ["As", 0.625, 0.375, 0.2278], ["As", 0.875, 0.125, 0.2278], ["As", 0.625, 0.875, 0.2278], ["As", 0.875, 0.625, 0.2278], ["In", 0.0, 0.25, 0.1823], ["In", 0.25, 0.0, 0.1823], ["In", 0.0, 0.75, 0.1823], ["In", 0.25, 0.5, 0.1823], ["In", 0.5, 0.25, 0.1823], ["In", 0.75, 0.0, 0.1823], ["In", 0.5, 0.75, 0.1823], ["In", 0.75, 0.5, 0.1823], ["As", 0.125, 0.125, 0.1367], ["As", 0.375, 0.375, 0.1367], ["As", 0.125, 0.625, 0.1367], ["As", 0.375, 0.875, 0.1367], ["As", 0.625, 0.125, 0.1367], ["As", 0.875, 0.375, 0.1367], ["As", 0.625, 0.625, 0.1367], ["As", 0.875, 0.875, 0.1367], ["In", 0.009, 0.994, 0.093], ["In", 0.2584, 0.2408, 0.0905], ["In", 0.0075, 0.4976, 0.0889], ["In", 0.252, 0.7495, 0.0922], ["In", 0.505, 0.9911, 0.0907], ["In", 0.7545, 0.2475, 0.0963], ["In", 0.5046, 0.4954, 0.0946], ["In", 0.7489, 0.7527, 0.0897], ["As", 0.1363, 0.3647, 0.0429], ["As", 0.3807, 0.1104, 0.0439], ["As", 0.1297, 0.872, 0.0447], ["As", 0.3908, 0.629, 0.051], ["As", 0.6289, 0.3647, 0.0511], ["As", 0.8873, 0.1341, 0.0539], ["As", 0.6331, 0.8822, 0.04], ["As", 0.8748, 0.6257, 0.0448], ["In", 0.9749, 0.2671, 0.9992], ["In", 0.2396, 0.9983, 0.9936], ["In", 0.9776, 0.7737, 1.0], ["In", 0.2927, 0.4803, 0.0086], ["In", 0.5566, 0.1996, 0.0086], ["In", 0.7786, 0.0184, 0.002], ["In", 0.5214, 0.7283, 0.9999], ["In", 0.7397, 0.4914, 0.0046], ["B", 0.4371, 0.8242, 0.6909], ["O", 0.111, 0.9015, 0.9487], ["O", 0.4764, 0.9127, 0.679], ["O", 0.0403, 0.1739, 0.7189], ["Hf", 0.7675, 0.1812, 0.9163], ["B", 0.7787, 0.7984, 0.8658], ["O", 0.215, 0.5873, 0.9676], ["B", 0.7218, 0.4922, 0.8278], ["Hf", 0.1069, 0.2872, 0.6825], ["O", 0.2898, 0.4143, 0.5469], ["O", 0.3739, 0.9364, 0.8581], ["O", 0.0308, 0.626, 0.6528], ["Hf", 0.3301, 0.0357, 0.8115], ["O", 0.8396, 0.9639, 0.7079], ["B", 0.6716, 0.716, 0.6193], ["O", 0.8955, 0.1422, 0.963], ["B", 0.6296, 0.1512, 0.7461], ["O", 0.1147, 0.8296, 0.6157], ["O", 0.4528, 0.5517, 0.7951], ["B", 0.4373, 0.0036, 0.9389], ["O", 0.4065, 0.2942, 0.7443], ["O", 0.6148, 0.1419, 0.5538], ["O", 0.865, 0.0931, 0.6293], ["O", 0.8891, 0.7345, 0.7052], ["Hf", 0.9039, 0.6368, 0.8068], ["B", 0.611, 0.1129, 0.5134], ["O", 0.0723, 0.7115, 0.9477], ["B", 0.1771, 0.445, 0.5418], ["O", 0.8566, 0.7688, 0.8392], ["O", 0.8104, 0.4961, 0.5335], ["O", 0.6101, 0.0231, 0.6118], ["O", 0.4918, 0.1024, 0.8367], ["B", 0.8041, 0.0071, 0.8638], ["O", 0.1183, 0.4096, 0.5105], ["Hf", 0.9677, 0.8774, 0.7212], ["Hf", 0.8443, 0.647, 0.5455], ["O", 0.0578, 0.5836, 0.8162], ["O", 0.0139, 0.0065, 0.7584], ["Hf", 0.5227, 0.0722, 0.6654], ["B", 0.0937, 0.6656, 0.5083], ["Hf", 0.5227, 0.4023, 0.9198], ["Hf", 0.7803, 0.9434, 0.5148], ["O", 0.1496, 0.6406, 0.4745], ["O", 0.2612, 0.1755, 0.8413], ["O", 0.1374, 0.7204, 0.5394], ["O", 0.5856, 0.3547, 0.5777], ["Hf", 0.0997, 0.1484, 0.8399], ["O", 0.4777, 0.7452, 0.7876], ["O", 0.0888, 0.1398, 0.4924], ["O", 0.563, 0.6995, 0.621], ["O", 0.8328, 0.5097, 0.8328], ["Hf", 0.9859, 0.0212, 0.9379], ["Hf", 0.5206, 0.6465, 0.8392], ["Hf", 0.5708, 0.966, 0.8544], ["B", 0.05, 0.8634, 0.6457], ["O", 0.0869, 0.2982, 0.871], ["O", 0.0975, 0.4362, 0.7242], ["B", 0.4386, 0.2123, 0.9373], ["B", 0.4929, 0.658, 0.5915], ["Hf", 0.2912, 0.3147, 0.8714], ["Hf", 0.1525, 0.5585, 0.6814], ["O", 0.1601, 0.0, 0.8184], ["O", 0.379, 0.9071, 0.7758], ["O", 0.619, 0.2121, 0.7796], ["B", 0.3634, 0.4002, 0.5123], ["O", 0.7423, 0.7327, 0.8951], ["O", 0.2397, 0.6176, 0.6342], ["B", 0.1512, 0.21, 0.9434], ["O", 0.4018, 0.8367, 0.4782], ["O", 0.8883, 0.4091, 0.9809], ["O", 0.8411, 0.0277, 0.9052], ["Hf", 0.8726, 0.6888, 0.6436], ["O", 0.0561, 0.2769, 0.9399], ["O", 0.8565, 0.595, 0.7533], ["O", 0.3568, 0.6741, 0.8704], ["O", 0.089, 0.8868, 0.6828], ["B", 0.116, 0.5914, 0.9424], ["O", 0.1508, 0.5071, 0.5747], ["B", 0.7473, 0.0237, 0.7112], ["O", 0.6574, 0.4468, 0.9497], ["B", 0.0089, 0.2859, 0.9007], ["O", 0.4261, 0.5747, 0.5997], ["Hf", 0.5338, 0.7733, 0.505], ["Hf", 0.3913, 0.402, 0.7858], ["O", 0.361, 0.4507, 0.8939], ["O", 0.9385, 0.0379, 0.5129], ["O", 0.1799, 0.6438, 0.7316], ["O", 0.2432, 0.4065, 0.8129], ["O", 0.716, 0.1025, 0.4965], ["O", 0.6705, 0.394, 0.8295], ["O", 0.4462, 0.3262, 0.8348], ["B", 0.2758, 0.1633, 0.6664], ["O", 0.1857, 0.1838, 0.6448], ["O", 0.6397, 0.2772, 0.8978], ["O", 0.2497, 0.6527, 0.8023], ["O", 0.4306, 0.2488, 0.8998], ["O", 0.9886, 0.3068, 0.644], ["B", 0.5128, 0.3065, 0.6033], ["O", 0.2689, 0.2193, 0.7038], ["O", 0.0567, 0.0735, 0.8895], ["O", 0.3126, 0.5012, 0.7444], ["B", 0.0076, 0.1258, 0.5211], ["O", 0.0808, 0.8018, 0.852], ["O", 0.5551, 0.5577, 0.8939], ["Hf", 0.3535, 0.6569, 0.7576], ["O", 0.4326, 0.1087, 0.9517], ["O", 0.9935, 0.1897, 0.5539], ["Hf", 0.911, 0.2247, 0.6032], ["B", 0.0265, 0.1217, 0.754], ["Hf", 0.0126, 0.9112, 0.8154], ["O", 0.9327, 0.8583, 0.6424], ["O", 0.8631, 0.3727, 0.4816], ["O", 0.419, 0.3494, 0.6157], ["Hf", 0.3367, 0.5893, 0.9255], ["O", 0.6822, 0.0138, 0.6782], ["O", 0.816, 0.5748, 0.6822], ["O", 0.6647, 0.5914, 0.8241], ["O", 0.7252, 0.7908, 0.6434], ["O", 0.3543, 0.9354, 0.951], ["Hf", 0.5927, 0.244, 0.8361], ["O", 0.243, 0.2413, 0.9261], ["Hf", 0.177, 0.6781, 0.8546], ["O", 0.6619, 0.65, 0.9792], ["B", 0.3379, 0.2095, 0.7373], ["B", 0.5915, 0.1167, 0.5915], ["O", 0.0281, 0.1795, 0.7892], ["O", 0.9517, 0.6776, 0.5882], ["Hf", 0.3058, 0.4709, 0.6082], ["O", 0.517, 0.958, 0.9164], ["O", 0.5651, 0.9142, 0.7988], ["B", 0.6881, 0.3249, 0.5646], ["O", 0.619, 0.907, 0.5088], ["O", 0.7351, 0.9057, 0.8637], ["O", 0.6017, 0.6562, 0.4725], ["O", 0.9865, 0.6211, 0.5102], ["O", 0.4936, 0.712, 0.556], ["O", 0.7241, 0.0876, 0.7432], ["O", 0.2108, 0.4172, 0.6562], ["O", 0.0379, 0.5132, 0.9554], ["O", 0.2278, 0.7764, 0.9121], ["O", 0.8523, 0.5618, 0.9402], ["B", 0.9286, 0.495, 0.9569], ["O", 0.4214, 0.4934, 0.9645], ["O", 0.3245, 0.1257, 0.7624], ["Hf", 0.1571, 0.5136, 0.7726], ["O", 0.7457, 0.6511, 0.5981], ["O", 0.7705, 0.2963, 0.5894], ["O", 0.7093, 0.0954, 0.8619], ["O", 0.4391, 0.4783, 0.5081], ["O", 0.5348, 0.7938, 0.867], ["O", 0.6801, 0.1357, 0.9698], ["O", 0.5169, 0.1069, 0.4943], ["O", 0.4749, 0.2884, 0.9644], ["O", 0.8994, 0.2721, 0.8972], ["O", 0.8529, 0.8927, 0.4638], ["O", 0.3659, 0.1041, 0.659], ["O", 0.7948, 0.9266, 0.5729], ["O", 0.4334, 0.7181, 0.9466], ["O", 0.9004, 0.913, 0.9772], ["O", 0.8918, 0.002, 0.8367], ["B", 0.1382, 0.8001, 0.9349], ["B", 0.7977, 0.4033, 0.5126], ["Hf", 0.395, 0.8259, 0.9001], ["O", 0.344, 0.3141, 0.4889], ["Hf", 0.7846, 0.9543, 0.6299], ["Hf", 0.6977, 0.602, 0.9249], ["O", 0.1312, 0.1193, 0.968], ["O", 0.9791, 0.7973, 0.7746], ["O", 0.7721, 0.7593, 0.5143], ["O", 0.5543, 0.1474, 0.7157], ["B", 0.8505, 0.6295, 0.715], ["O", 0.4006, 0.7361, 0.7053], ["B", 0.4746, 0.8592, 0.7863], ["O", 0.5439, 0.1977, 0.6169], ["O", 0.7113, 0.3347, 0.5232], ["O", 0.1602, 0.5753, 0.9019], ["Hf", 0.1176, 0.6771, 0.5965]]}, "structure_after_r2scan": {"lattice_angstrom": [[12.219, 0.0, 0.0], [0.0, 12.219, 0.0], [0.0, 0.0, 33.52]], "sites_fractional": [["In", 0.9913, 0.9918, 0.4528], ["In", 0.1921, 0.2629, 0.4718], ["In", 0.0044, 0.4868, 0.464], ["In", 0.267, 0.7473, 0.4499], ["In", 0.4718, 0.9903, 0.4495], ["In", 0.7601, 0.2308, 0.4558], ["In", 0.5211, 0.5107, 0.455], ["In", 0.7567, 0.7462, 0.4497], ["As", 0.1173, 0.3746, 0.4109], ["As", 0.3443, 0.132, 0.4149], ["As", 0.1294, 0.8741, 0.4111], ["As", 0.3834, 0.6147, 0.4068], ["As", 0.6262, 0.3615, 0.4135], ["As", 0.8809, 0.1224, 0.406], ["As", 0.6201, 0.8762, 0.4086], ["As", 0.8796, 0.6093, 0.4117], ["In", 0.001, 0.2524, 0.3633], ["In", 0.2509, 0.0021, 0.3645], ["In", 0.9974, 0.7457, 0.3668], ["In", 0.2472, 0.496, 0.3649], ["In", 0.4873, 0.2398, 0.3683], ["In", 0.747, 0.9981, 0.3641], ["In", 0.5004, 0.7503, 0.3635], ["In", 0.7466, 0.4934, 0.3661], ["As", 0.125, 0.125, 0.319], ["As", 0.375, 0.375, 0.319], ["As", 0.125, 0.625, 0.319], ["As", 0.375, 0.875, 0.319], ["As", 0.625, 0.125, 0.319], ["As", 0.875, 0.375, 0.319], ["As", 0.625, 0.625, 0.319], ["As", 0.875, 0.875, 0.319], ["In", 0.0, 0.0, 0.2734], ["In", 0.25, 0.25, 0.2734], ["In", 0.0, 0.5, 0.2734], ["In", 0.25, 0.75, 0.2734], ["In", 0.5, 0.0, 0.2734], ["In", 0.75, 0.25, 0.2734], ["In", 0.5, 0.5, 0.2734], ["In", 0.75, 0.75, 0.2734], ["As", 0.125, 0.375, 0.2278], ["As", 0.375, 0.125, 0.2278], ["As", 0.125, 0.875, 0.2278], ["As", 0.375, 0.625, 0.2278], ["As", 0.625, 0.375, 0.2278], ["As", 0.875, 0.125, 0.2278], ["As", 0.625, 0.875, 0.2278], ["As", 0.875, 0.625, 0.2278], ["In", 0.0, 0.25, 0.1823], ["In", 0.25, 0.0, 0.1823], ["In", 0.0, 0.75, 0.1823], ["In", 0.25, 0.5, 0.1823], ["In", 0.5, 0.25, 0.1823], ["In", 0.75, 0.0, 0.1823], ["In", 0.5, 0.75, 0.1823], ["In", 0.75, 0.5, 0.1823], ["As", 0.125, 0.125, 0.1367], ["As", 0.375, 0.375, 0.1367], ["As", 0.125, 0.625, 0.1367], ["As", 0.375, 0.875, 0.1367], ["As", 0.625, 0.125, 0.1367], ["As", 0.875, 0.375, 0.1367], ["As", 0.625, 0.625, 0.1367], ["As", 0.875, 0.875, 0.1367], ["In", 0.0034, 0.9993, 0.0918], ["In", 0.2528, 0.246, 0.0893], ["In", 0.0032, 0.5011, 0.0876], ["In", 0.2472, 0.7544, 0.091], ["In", 0.4991, 0.9957, 0.0898], ["In", 0.7522, 0.25, 0.0948], ["In", 0.5004, 0.4996, 0.0937], ["In", 0.7452, 0.7558, 0.0889], ["As", 0.1285, 0.3667, 0.0399], ["As", 0.3712, 0.1129, 0.0421], ["As", 0.1237, 0.879, 0.0424], ["As", 0.3871, 0.6338, 0.0492], ["As", 0.6253, 0.3698, 0.0497], ["As", 0.8837, 0.1381, 0.0504], ["As", 0.6258, 0.8845, 0.0385], ["As", 0.869, 0.6304, 0.0427], ["In", 0.9658, 0.2725, 0.9937], ["In", 0.224, 0.0103, 0.989], ["In", 0.9677, 0.7832, 0.9984], ["In", 0.2837, 0.4884, 0.0074], ["In", 0.5465, 0.206, 0.0084], ["In", 0.7669, 0.0237, 0.9997], ["In", 0.5126, 0.7337, 0.9961], ["In", 0.7303, 0.4988, 0.0016], ["B", 0.4196, 0.8132, 0.6868], ["O", 0.0978, 0.9119, 0.9457], ["O", 0.4645, 0.8981, 0.6741], ["O", 0.0344, 0.169, 0.7152], ["Hf", 0.7489, 0.1866, 0.9141], ["B", 0.7537, 0.8109, 0.8613], ["O", 0.2083, 0.5983, 0.9667], ["B", 0.7093, 0.5029, 0.8245], ["Hf", 0.1064, 0.2825, 0.6805], ["O", 0.2963, 0.404, 0.5454], ["O", 0.3538, 0.9551, 0.8604], ["O", 0.0444, 0.6137, 0.6534], ["Hf", 0.3121, 0.0294, 0.8085], ["O", 0.8347, 0.9537, 0.7022], ["B", 0.6801, 0.6999, 0.6193], ["O", 0.8812, 0.1487, 0.9588], ["B", 0.6231, 0.1412, 0.7423], ["O", 0.1222, 0.8173, 0.6165], ["O", 0.4313, 0.5636, 0.7941], ["B", 0.4209, 0.0107, 0.9369], ["O", 0.39, 0.287, 0.7437], ["O", 0.628, 0.1197, 0.552], ["O", 0.8583, 0.0851, 0.6283], ["O", 0.8932, 0.7233, 0.7049], ["Hf", 0.8963, 0.6488, 0.808], ["B", 0.6174, 0.0973, 0.5112], ["O", 0.0628, 0.7209, 0.9465], ["B", 0.1832, 0.4345, 0.5415], ["O", 0.8345, 0.784, 0.8356], ["O", 0.8042, 0.492, 0.5286], ["O", 0.6074, 0.0034, 0.6095], ["O", 0.4822, 0.1213, 0.8376], ["B", 0.7838, 0.0175, 0.8595], ["O", 0.1234, 0.4029, 0.5098], ["Hf", 0.9655, 0.8705, 0.7188], ["Hf", 0.8509, 0.6358, 0.546], ["O", 0.0433, 0.5816, 0.818], ["O", 0.9995, 0.0041, 0.7547], ["Hf", 0.5165, 0.0576, 0.6621], ["B", 0.0981, 0.6552, 0.5084], ["Hf", 0.5155, 0.4094, 0.9173], ["Hf", 0.7875, 0.9329, 0.5164], ["O", 0.1494, 0.6381, 0.4728], ["O", 0.2506, 0.179, 0.8325], ["O", 0.1449, 0.7051, 0.5399], ["O", 0.5849, 0.3337, 0.5725], ["Hf", 0.0885, 0.155, 0.8366], ["O", 0.4778, 0.7529, 0.7828], ["O", 0.0852, 0.1381, 0.4907], ["O", 0.5714, 0.6851, 0.6194], ["O", 0.8143, 0.5314, 0.8365], ["Hf", 0.9688, 0.0273, 0.9333], ["Hf", 0.5092, 0.6529, 0.8367], ["Hf", 0.5449, 0.9808, 0.8534], ["B", 0.0585, 0.853, 0.6465], ["O", 0.0463, 0.2998, 0.8624], ["O", 0.098, 0.4305, 0.7223], ["B", 0.4297, 0.2188, 0.935], ["B", 0.4971, 0.6461, 0.591], ["Hf", 0.2978, 0.3175, 0.8634], ["Hf", 0.1692, 0.5504, 0.6837], ["O", 0.1443, 0.9995, 0.8149], ["O", 0.3211, 0.8592, 0.7774], ["O", 0.6136, 0.2055, 0.7748], ["B", 0.367, 0.3986, 0.5101], ["O", 0.7168, 0.7423, 0.8897], ["O", 0.2513, 0.6053, 0.6339], ["B", 0.1339, 0.2199, 0.9346], ["O", 0.401, 0.8374, 0.4775], ["O", 0.8786, 0.4177, 0.9782], ["O", 0.8224, 0.0321, 0.9012], ["Hf", 0.8835, 0.6725, 0.6443], ["O", 0.0381, 0.2864, 0.9329], ["O", 0.86, 0.5893, 0.7552], ["O", 0.3425, 0.6811, 0.8686], ["O", 0.0949, 0.8824, 0.6833], ["B", 0.1078, 0.601, 0.9426], ["O", 0.1578, 0.4939, 0.575], ["B", 0.7385, 0.008, 0.7087], ["O", 0.6502, 0.4544, 0.9467], ["B", 0.9808, 0.2942, 0.8951], ["O", 0.4353, 0.5583, 0.5983], ["Hf", 0.5291, 0.7715, 0.5064], ["Hf", 0.3802, 0.4116, 0.779], ["O", 0.3504, 0.4573, 0.8887], ["O", 0.9414, 0.0306, 0.513], ["O", 0.1549, 0.6455, 0.7334], ["O", 0.2372, 0.4073, 0.8077], ["O", 0.7201, 0.0889, 0.4927], ["O", 0.6679, 0.4001, 0.8228], ["O", 0.4425, 0.3369, 0.8284], ["B", 0.2703, 0.1507, 0.6635], ["O", 0.1812, 0.1759, 0.6418], ["O", 0.6273, 0.2877, 0.8937], ["O", 0.232, 0.6445, 0.8032], ["O", 0.4223, 0.2586, 0.8978], ["O", 0.9889, 0.3031, 0.6416], ["B", 0.515, 0.2882, 0.5999], ["O", 0.2641, 0.2027, 0.7016], ["O", 0.0379, 0.069, 0.8832], ["O", 0.3019, 0.5153, 0.7383], ["B", 0.0081, 0.1205, 0.5209], ["O", 0.0542, 0.7987, 0.8489], ["O", 0.5491, 0.5623, 0.8896], ["Hf", 0.3352, 0.6736, 0.7596], ["O", 0.4055, 0.1164, 0.9477], ["O", 0.9937, 0.1834, 0.5538], ["Hf", 0.9097, 0.2162, 0.603], ["B", 0.0169, 0.1181, 0.7504], ["Hf", 0.9931, 0.9181, 0.8138], ["O", 0.9406, 0.8449, 0.6435], ["O", 0.8662, 0.3668, 0.4787], ["O", 0.4232, 0.3329, 0.6132], ["Hf", 0.3257, 0.5911, 0.9227], ["O", 0.6713, 0.9933, 0.6767], ["O", 0.8277, 0.5596, 0.6835], ["O", 0.6462, 0.5959, 0.8162], ["O", 0.7338, 0.7745, 0.6433], ["O", 0.3426, 0.9384, 0.9498], ["Hf", 0.5912, 0.2508, 0.8309], ["O", 0.2207, 0.2466, 0.9133], ["Hf", 0.1589, 0.6815, 0.8542], ["O", 0.6536, 0.6577, 0.9748], ["B", 0.3345, 0.1947, 0.7347], ["B", 0.5957, 0.0973, 0.5891], ["O", 0.0186, 0.1762, 0.7853], ["O", 0.9605, 0.6602, 0.5886], ["Hf", 0.3126, 0.4572, 0.608], ["O", 0.5042, 0.969, 0.9147], ["O", 0.4839, 0.9476, 0.7966], ["B", 0.6903, 0.3119, 0.5611], ["O", 0.6256, 0.8959, 0.5108], ["O", 0.7087, 0.9176, 0.8582], ["O", 0.6011, 0.6592, 0.473], ["O", 0.9918, 0.6093, 0.5104], ["O", 0.4889, 0.7061, 0.5567], ["O", 0.7147, 0.0712, 0.7407], ["O", 0.2177, 0.4059, 0.6559], ["O", 0.0303, 0.5239, 0.9567], ["O", 0.2096, 0.7887, 0.9071], ["O", 0.8472, 0.5724, 0.9376], ["B", 0.9211, 0.505, 0.9557], ["O", 0.4101, 0.4948, 0.9609], ["O", 0.3335, 0.1028, 0.7565], ["Hf", 0.1398, 0.5171, 0.7727], ["O", 0.7546, 0.6347, 0.5984], ["O", 0.7733, 0.2906, 0.5864], ["O", 0.6958, 0.1083, 0.8581], ["O", 0.4421, 0.4781, 0.5072], ["O", 0.5122, 0.807, 0.8611], ["O", 0.6643, 0.1392, 0.9677], ["O", 0.5211, 0.0973, 0.4931], ["O", 0.4723, 0.2905, 0.962], ["O", 0.8708, 0.2843, 0.8955], ["O", 0.8543, 0.8887, 0.4629], ["O", 0.3603, 0.0923, 0.6545], ["O", 0.8041, 0.9134, 0.5743], ["O", 0.4223, 0.7226, 0.9429], ["O", 0.8868, 0.918, 0.9731], ["O", 0.8692, 0.0102, 0.8318], ["B", 0.1244, 0.8104, 0.9323], ["B", 0.7993, 0.3961, 0.5095], ["Hf", 0.3783, 0.8313, 0.8979], ["O", 0.3462, 0.3194, 0.4836], ["Hf", 0.7883, 0.9403, 0.6315], ["Hf", 0.6929, 0.6079, 0.9212], ["O", 0.1179, 0.1312, 0.9608], ["O", 0.9657, 0.7992, 0.7737], ["O", 0.788, 0.7526, 0.5149], ["O", 0.5501, 0.14, 0.7108], ["B", 0.8571, 0.6185, 0.7163], ["O", 0.377, 0.7284, 0.7016], ["B", 0.4313, 0.855, 0.7853], ["O", 0.5456, 0.1799, 0.6132], ["O", 0.7164, 0.3223, 0.5198], ["O", 0.1484, 0.5816, 0.9017], ["Hf", 0.1264, 0.6642, 0.5979]]}, "definitions": "The barrier for holes is the channel's valence edge less the insulator's, and that for electrons is the insulator's conduction edge less the channel's. By our own rule, the glass's valence edge passes over one filled level for every 20 anions, which in oxides usually puts it 0.2 to 0.7 eV under the highest, and with nitrogen can put it further. Its conduction edge passes over up to as many empty levels that are spread over fewer than ten atoms.", "run_times": ["r²SCAN and HSE06 on the channel's crystal in our DFT code (8 atoms): 52 s on 16 vCPUs (AMD EPYC).", "melt, quench and vibrations of the glass with PET-MAD, 6 runs (110 atoms): 899 to 1,088 s each on 4 vCPUs (Intel Xeon).", "r²SCAN relaxation of the glass in our DFT code, 6 runs (110 atoms): 247 to 1,365 s each on 16 vCPUs (AMD EPYC, Intel Xeon).", "levels of the glass in our DFT code, once with HSE06 and twice with dielectric-dependent PBE0, 6 runs (110 atoms): 320 to 625 s each on 16 vCPUs (AMD EPYC, Intel Xeon).", "melt and quench of the insulator on the channel with PET-MAD, 10 runs (265 atoms): 1,028 to 1,504 s each on 16 vCPUs (AMD EPYC).", "r²SCAN relaxation of the stack in our DFT code, 10 runs (265 atoms): 371 to 854 s each on 16 vCPUs (AMD EPYC, Intel Xeon)."]}